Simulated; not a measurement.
{"formula": "ZnSe", "space_group": "F-43m", "property": "point defect", "of": {"defect": "interstitial Ti"}, "method": {"name": "HSE06 supercell at one k-point, with the atoms relaxed from where r²SCAN left them after a search in PBEsol, and corrected for its size, with r²SCAN's changes of energy in a larger supercell of 128 atoms", "program": "VASP 6.6.1, with our DFT code for the band gap and the permittivities, and pydefect 0.10.1 for the correction", "known_error": "Twelve levels of V to Ni in five semiconductors, none an oxide or halide, lay 0.2 eV too near the valence band on average and up to 0.75; those tests had no larger supercell and no relaxation in the hybrid. This method failed a later check on impurities of many sorts, though it would have passed without the cases in Ge. It missed 11 of 52 measured levels, and we allowed at most a fifth. With each missed one put at a band edge, it was off by 17% of the gap on average, and a guess of mid-gap by 24%. That leaves out 54 more, which it hadn't settled or hadn't been run for. Of the 33 in hosts other than Ge it missed 2, and was off by 9%, against that guess's 24%."}, "notes": ["VASP then relaxed the perfect cell and nine of the defect's structures in HSE06, on the same lattice. The perfect cell's atoms hardly moved. The valence-band top is the perfect cell's highest level, moved by r²SCAN's step from its k-point to the true top, and the gap of 2.4 eV is HSE06's by our DFT code.", "Each charge's spin was chosen at a k-point that splits degenerate levels, and in PBEsol unless another came close there, so a higher one may be the true one. Only its likeliest places were calculated, so a lower one may have been missed. Only the nearest neighbours are listed, so longer bonds may be left out.", "The remaining notes are on the crystal's structure and ground state.", "The gap in r²SCAN is typically 20 to 30% too narrow, by our tests."], "caution": "Some of these results are doubtful; see the notes after them.", "structure": {"cell": {"a": 5.666}, "sites": [["Zn", "4a", 0, 0, 0], ["Se", "4c", 0.25, 0.25, 0.25]], "relaxed_in": "r²SCAN", "starting_structure": "a measured one from the Crystallography Open Database"}, "values": {"host_band_gap_eV": 2.42, "stable_charges": [3, 2, 1, 0], "further_charges_may_be_stable": true, "transition_levels": [{"charges": "+3/+2", "above_valence_band_eV": 0.22, "below_conduction_band_eV": 2.2}, {"charges": "+2/+1", "above_valence_band_eV": 1.6, "below_conduction_band_eV": 0.81}, {"charges": "+1/0", "above_valence_band_eV": null, "below_conduction_band_eV": null}], "capture_of_a_carrier": {"charge_before": 1, "captures": "hole", "zero_phonon_line_eV": 1.6, "relaxation_energy_eV": 0.27, "mean_phonon_energy_meV": 25, "huang_rhys_factor": 10.7, "classical_barrier_to_nonradiative_capture_eV": 1.63, "emission_peak_if_radiative_eV": 1.33, "emission_width_at_300_K_eV": 0.29}}, "ground_state": {"method": "r²SCAN", "program": "our DFT code", "energy_above_hull_meV_per_atom": 0, "magnetic_order": "none"}, "notes_on_the_results": {"notes": ["Charges from +4 to −2 were calculated, in a supercell of 54 atoms whose images lie 12.0 Å apart. There, at one mean-value k-point, away from Γ, VASP relaxed 27 defect structures with PBEsol, and then, with r²SCAN, the best at each charge that the defect held. A relaxation stops, often at its first step in the second functional, once it is predicted to gain under 4 meV more in the first or 8 meV in the second, and that gain is counted. One that runs out of steps may have up to 50 meV left. The size correction (after Kumagai and Oba) uses a static permittivity of 9.5.", "With r²SCAN, VASP also relaxed the states that are stable or nearly so in a larger supercell, of 128 atoms whose images lie 16.0 Å apart, and corrected them likewise. That changed their energies by −0.23 eV at +4, −0.10 eV at +3, −0.04 eV at +2 and −0.01 eV at +1. HSE06 wasn't run in that cell, and its energies at those charges are given the same changes. A still larger cell might move a level by up to as much again, either way.", "As the Fermi level rises through the gap, the defect's charge goes from +3 to +2, then +1, then 0. (+3/+2) lies 0.22 eV above the valence-band top and 2.20 eV below the conduction-band bottom. (+2/+1) lies 1.60 eV above the valence-band top and 0.81 eV below the conduction-band bottom. (+1/0) isn't settled: at a charge of 0, a further electron may well be held like the one before it, but this method can't show by how much. It isn't known whether the defect can turn negative.", "Counting from the valence-band top, the study from r²SCAN's energies, in the same gap, has (+4/+3) at 0.17 eV; (+3/+2) at 0.23 eV; (+2/+1) at 1.41 eV; (+1/0) not settled.", "At a charge of +3, with one unpaired electron and 97% of the atoms' spin on one Ti, it has 4 Se at 2.46 Å. At a charge of +2, with two unpaired electrons and 93% of the atoms' spin on one Ti, it has 4 Zn at 2.71 to 2.75 Å and 6 Se at 2.74 to 2.80 Å. At a charge of +1, with three unpaired electrons and 87% of the atoms' spin on one Ti, it has 4 Zn at 2.67 Å and 6 Se at 2.82 Å.", "The defect's own relaxation in HSE06 gained 0.01 eV at +4, 0.02 eV at +3, 0.01 eV at +2, 0.02 eV at +1, 0.01 eV at 0, 0.03 eV at −1 and 0.02 eV at −2.", "At a charge of +1 the defect can capture a hole from the valence-band top, which frees 1.60 eV. The atoms then move, by 1.7 amu^½ Å in mass-weighted distance, and give 0.27 eV to phonons, so the emission peaks at 1.33 eV. Of that relaxation, 0.13 eV is the correction for the cell's size, mostly for the ions' polarisation beyond it. The motion and its forces are only those within the cell. By the forces that set off that motion, the phonons' mean energy is 25 meV, and so the Huang–Rhys factor is 11. That makes the band 0.20 eV wide at half its height in the cold, and 0.29 eV at 300 K. The two states' parabolas cross 1.6 eV up, which is the classical barrier to capture without light. Any error in HSE06's gap passes into these energies. Stiff modes rule the phonons' mean energy, so the Huang–Rhys factor is a lower bound. This isn't the light of a transition within Ti's own d or f shells, which wasn't calculated. In our one test, HSE06 put the emission of C in GaN 0.6 eV too low.", "Where Ti has a partly filled d or f shell, its levels are less sure, since its starting structures and spins come from semilocal functionals, and a hybrid too can misplace such a shell. That near the valence-band top, and at so high a charge, (+3/+2) may not lie in the gap at all, given the error of the correction for the cell's size.", "These further numbers aren't settled. Another state at a charge of 0 isn't counted, since some of the charge is in a band. If it is counted, then by HSE06's own states, at +4, +3, +2, +1, 0, −1 and −2, (+1/0) lies 0.83 eV inside the conduction band. The energy of so spread an electron depends on the cell. At its one k-point, the perfect crystal's lowest empty level lies 1.15 eV above the conduction-band bottom, and the electron gains up to 0.11 eV by exchange with itself.", "HSE06 often makes so wide a gap too narrow, by a few tenths of an eV or, in the widest, by over 2 eV, so levels may lie further from one edge or both than is given, and one just inside the true gap may be missed.", "The functionals r²SCAN, HSE06 and DD-RSH-CAM agree that this defect can turn positive (a donor level), but not on its charges: in r²SCAN it is stable at a charge of +4, +3, +2, +1 and 0; in HSE06 and DD-RSH-CAM at +3, +2, +1 and 0. A level counts here however deep it is, and needn't dope the crystal. Further charges may be stable in each. Of the levels that can be compared, (+2/+1) differs most: r²SCAN, HSE06 and DD-RSH-CAM put it 58%, 66% and 75% of the way up their gaps, and differ by 17% of the gap. Levels that aren't settled in r²SCAN, HSE06 or DD-RSH-CAM are left out of this comparison, and the functionals may differ more on those. These results aren't independent: each hybrid starts from r²SCAN's structures and spins and tries no other charge, and r²SCAN takes HSE06's band edges."]}, "run_times": {"this_property": ["Our DFT code, r²SCAN single point (2 atoms, 6×6×6 k-mesh): 4 s on 4 vCPUs (Intel Xeon).", "Our DFT code, HSE06 single point (2 atoms, 6×6×6 k-mesh): 4 s on 16 vCPUs (Intel Xeon).", "Our DFT code, r²SCAN single point with band energies (2 atoms, 7×7×7 k-mesh, bands at 4 k-points): 4 s on 4 vCPUs (Intel Xeon).", "Our DFT code, r²SCAN DFPT Γ-point phonons, permittivity and Born charges with their ground state (2 atoms, 7×7×7 k-mesh, 10×10×10 k-mesh for the density and further k-points of its own for the field's response): 21 s on 4 vCPUs (Intel Xeon).", "pydefect, finite-size charge corrections, 43 runs: 1 to 3 s each on 4 vCPUs, summing to 92 s.", "Its runs, timed or not, include those on the perfect crystal, and the semilocal search for the defect's structures."]}}